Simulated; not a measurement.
{"material": "HfO2 with Sr on 6.25% of the cation sites and compensating vacancies on 3.12% of the O sites, as a (111) film at +2% biaxial strain", "series": ["HfO2 with n Sr on cation sites and n anion vacancies, in a cell of 32 formula units, as a (111) film at +2% strain: the number n changes", "Fluorite oxides with 2 Sr on cation sites and 2 anion vacancies, in a cell of 32 formula units, as a (111) film at +2% strain: the host changes", "HfO2 with 2 Sr on cation sites and 2 anion vacancies, in a cell of 32 formula units, as a (111) film: the strain changes", "HfO2 with 2 X on cation sites and 2 anion vacancies, in a cell of 32 formula units, as a (111) film at +2% strain: the element X changes"], "method": "Plane-wave PAW DFT in our DFT code, with static nuclei, in a neutral periodic cell of 32 formula units, Hf30Sr2O62. Structures were searched with the learned potential PET-MAD, which also proposed the steps, and relaxed on r²SCAN+rVV10's forces at the k-point (¼, ¼, ¼). Values in r²SCAN, PBEsol and LDA are each relaxed again in that functional, on its own lattice, and HSE06's are single points on the r²SCAN+rVV10 structures. Energies, gaps and charges are taken on four k-points that include Γ, after a search for lower electronic states, which also tries spin in the main method, and in the others if the gap is narrow. A gap is between the last filled and the first empty level there, a defect's included. The smooth cutoff is centred at 570 eV, or 510 eV in HSE06. The film is a bulk cell with no surfaces, whose plane is held at this strain from the same composition's stress-free polar phase (positive is tensile). It can stretch and shear out of that plane. The polar phase's long axis is a, its polar and spacer layers alternate along b, and its polar axis is c. Space groups are those of the pure oxides. The starting state was tested for a plateau by relaxing its atoms further, towards 0.001 eV/Å, and then its cell if they moved, and any fall of over 0.5 meV per formula unit was kept. The reversed states and any minimum on a route weren't tested so. The cations are in one fixed quasi-random arrangement. Coordinations are Hoppe's effective ones, with their weighted bond lengths. The dopants' and vacancies' sites aren't searched again in the reversed state, so it can differ in energy. Uniform reversal is a climbing elastic band on which the rows of anions along c are held in step, as is the ions' net shift along a and b. The atoms are otherwise free. A barrier is its top over the starting state. That top wasn't tested for a second unstable direction, so a lower way may lie beside it. The polarisation is half the charge that a reversal moves along c, by Berry phases. Those phases, and the images' and the reversed state's energies, are at (¼, ¼, ¼). The steepest slope is the field along c at which the band's own path would run downhill throughout. Nothing is relaxed in a field, so it only estimates the intrinsic coercive field. Real films switch by nuclei and moving walls, at lower fields. The free path holds no atoms, and its barrier depends on the cell's size. It was searched with PET-MAD, on which its way between the saddles rests. The other methods have only the saddle that is highest in the main one.", "known_errors": ["The checks against measurements give mean differences, for r²SCAN+rVV10 unless another method is named. Our marks were set beforehand. A value's is in brackets, and changes between compositions or stresses have to be within 50% of their size, with 80% going the right way.", "The polarisation by the tetragonal route, against spontaneous ones inferred from Y-doped HfO2 films: 12% off on 3 values (mark 20%). This met our marks.", "That polarisation, against √3 times the remanent one of (111) HfO2 films with Ce, Y or Zr: 2.1 times as large on 5 values (mark 20%); the changes are 46% off; 2 of 2 go the right way. This missed our marks. A remanent value counts only the part of a film that is polar and switches.", "The steepest slope of a uniform reversal's energy against its polarisation, on the route where it's least, against the coercive fields along c of (111) HfO2 films with Ce, Y or Zr: 7.7 times as large on 5 values (mark 50%). This missed our marks. Films switch by nuclei and moving walls.", "Barriers have no measured values. Other dopants weren't checked, nor the effects of vacancies or strain.", "VASP's r²SCAN+rVV10 differs by 4% on 22 barriers (of 74 meV per formula unit on average).", "In undoped crystals, on 24 barriers (of 106 meV per formula unit on average), the differences from the RPA are 5% for r²SCAN+rVV10, 7% for r²SCAN, 5% for PBEsol, 9% for LDA and 12% for HSE06.", "The free path is searched twice, the second time harder, and the lower sound one is kept. ", "Our DFT code warns that the Berry phases' mesh is coarse, but 2×2×4 k-points changed 15 polarisations by 0.3% at most.", "Another quasi-random arrangement of the dopants changed 48 uniform barriers by 11% on average, and 37 meV per formula unit at most."], "doubts": ["Some of these results are doubtful; see the notes after them."], "starting_state": {"r²SCAN+rVV10": {"a_b_c_A": [5.255, 5.067, 5.135], "angles_deg": [91.3, 91.9, 91.8], "volume_per_cation_site_A3": 34.14, "by_element": {"Sr": {"coordination": 6.8, "bond_A": 2.498, "bader_charge_e": 1.6}, "Hf": {"coordination": 6.4, "bond_A": 2.128, "bader_charge_e": 2.72}, "O": {"coordination": 3.3, "bond_A": 2.133, "bader_charge_e": -1.37}}, "mean_anion_shifts_from_fluorite_A": {"tetragonal_along_a": 0.336, "polar_along_c": 0.206, "antipolar_along_c": 0.204}, "mean_stress_in_the_plane_GPa": 3.4}, "gap_eV": {"r²SCAN+rVV10": 4.41, "HSE06": 5.54}}, "uniform_reversal": {"by the tetragonal structure": {"motion": "The threefold oxygens go back through their fluorite sites, and the same layers end polar.", "no_band_to_a_reversed_state": "In r²SCAN+rVV10 the reversed state relaxed to a structure nearer to the tetragonal phase. It ended 0.33 Å rms from the pure tetragonal phase, with 2 atoms over 0.7 Å from its sites, and 15% of the way to the antipolar phase.", "r²SCAN+rVV10": {"tetragonal_minimum": "a distorted one, in which only 40% of the Hf and Zr that could have eight bonds keep them", "anions'_mean_travel_against_the_cations_A": 0.181, "effective_charge_of_an_anion_over_that_travel_e": -1.98, "images": {"charge_switched_uC_per_cm2": [0.0, 4.8, 10.3, 15.2, 21.6, 26.8, 32.6], "energy_meV_per_formula_unit": [0.0, 3.1, 9.0, 14.4, 16.4, 13.6, 10.2], "largest_force_left_eV_per_A": 0.03}}, "top": {"r²SCAN+rVV10": {"a_b_c_A": [5.228, 5.094, 5.109], "angles_deg": [91.3, 92.5, 91.8], "volume_per_cation_site_A3": 33.96, "by_element": {"Sr": {"coordination": 7.3, "bond_A": 2.484, "bader_charge_e": 1.59}, "Hf": {"coordination": 6.3, "bond_A": 2.124, "bader_charge_e": 2.73}, "O": {"coordination": 3.2, "bond_A": 2.131, "bader_charge_e": -1.37}}, "mean_anion_shifts_from_fluorite_A": {"tetragonal_along_a": 0.297, "polar_along_c": 0.084, "antipolar_along_c": 0.099}, "mean_stress_in_the_plane_GPa": 1.9}, "gap_eV": {"r²SCAN+rVV10": 4.69, "HSE06": 5.84}}}, "with the layers changing roles": {"motion": "The spacer layers turn polar as the polar ones turn into spacers. Halfway is the Pbcn structure, or the tetragonal one where the antipolar shift vanishes.", "barrier_meV_per_formula_unit": {"r²SCAN+rVV10": 50.6, "r²SCAN": 45.9, "HSE06": 45.5}, "polarisation_uC_per_cm2": {"r²SCAN+rVV10": 32.1, "r²SCAN": 30.3, "PBEsol": 32.1, "LDA": 34.0}, "steepest_slope_as_a_field_there_and_back_MV_per_cm": {"r²SCAN+rVV10": [7.3, 6.4], "r²SCAN": [6.7, 6.9], "PBEsol": [6.5, 6.5], "LDA": [6.8, 5.4]}, "reversed_state's_energy_meV_per_formula_unit": {"r²SCAN+rVV10": 36.7, "r²SCAN": 32.1, "PBEsol": 34.0, "LDA": 40.4}, "antipolar_shift_near_halfway_A": {"r²SCAN+rVV10": 0.12, "r²SCAN": 0.13, "PBEsol": 0.12, "LDA": 0.1}, "r²SCAN+rVV10": {"polarisation_normal_to_the_film_uC_per_cm2": 18.0, "anions'_mean_travel_against_the_cations_A": 0.36, "effective_charge_of_an_anion_over_that_travel_e": -1.96, "images": {"charge_switched_uC_per_cm2": [0.0, -0.5, 0.5, 2.0, 4.8, 9.4, 16.5, 27.0, 38.7, 48.6, 54.1, 59.3, 64.2], "energy_meV_per_formula_unit": [0.0, 0.1, 0.1, 0.7, 3.4, 10.2, 20.1, 30.6, 44.0, 50.6, 47.6, 40.9, 36.7], "largest_force_left_eV_per_A": 0.06}}, "top": {"r²SCAN+rVV10": {"a_b_c_A": [5.259, 5.099, 5.115], "angles_deg": [91.2, 92.1, 91.4], "volume_per_cation_site_A3": 34.25, "by_element": {"Sr": {"coordination": 6.7, "bond_A": 2.471, "bader_charge_e": 1.6}, "Hf": {"coordination": 6.1, "bond_A": 2.115, "bader_charge_e": 2.72}, "O": {"coordination": 3.1, "bond_A": 2.122, "bader_charge_e": -1.37}}, "mean_anion_shifts_from_fluorite_A": {"tetragonal_along_a": 0.317, "polar_along_c": -0.061, "antipolar_along_c": 0.158}, "mean_stress_in_the_plane_GPa": 1.8}, "gap_eV": {"r²SCAN+rVV10": 4.53, "HSE06": 5.67}}}, "across the cation planes": {"motion": "The threefold oxygens go on through a plane of cations, by the Pbcm structure. That moves charge the opposite way to the other two routes.", "barrier_meV_per_formula_unit": {"r²SCAN+rVV10": 153.9, "r²SCAN": 164.2, "PBEsol": 153.7, "LDA": 153.5, "HSE06": 175.1}, "polarisation_uC_per_cm2": {"r²SCAN+rVV10": 71.6, "r²SCAN": 73.6, "PBEsol": 72.1, "LDA": 71.7}, "steepest_slope_as_a_field_there_and_back_MV_per_cm": {"r²SCAN+rVV10": [18.2, 18.3], "r²SCAN": [19.0, 18.8], "PBEsol": [18.3, 18.4], "LDA": [19.3, 19.3]}, "reversed_state's_energy_meV_per_formula_unit": {"r²SCAN+rVV10": 3.6, "r²SCAN": 3.5, "PBEsol": 4.6, "LDA": 5.6}, "r²SCAN+rVV10": {"polarisation_normal_to_the_film_uC_per_cm2": 40.3, "anions'_mean_travel_against_the_cations_A": 0.782, "effective_charge_of_an_anion_over_that_travel_e": -2.02, "images": {"charge_switched_uC_per_cm2": [0.0, 6.7, 16.9, 31.7, 50.6, 75.2, 94.4, 109.2, 123.3, 134.5, 143.3], "energy_meV_per_formula_unit": [0.0, 7.2, 22.8, 77.0, 129.9, 153.7, 140.0, 105.4, 54.1, 15.5, 3.6], "largest_force_left_eV_per_A": 0.06}}, "top": {"r²SCAN+rVV10": {"a_b_c_A": [5.339, 5.005, 5.073], "angles_deg": [92.8, 91.6, 91.5], "volume_per_cation_site_A3": 33.83, "by_element": {"Sr": {"coordination": 6.1, "bond_A": 2.474, "bader_charge_e": 1.6}, "Hf": {"coordination": 6.1, "bond_A": 2.122, "bader_charge_e": 2.71}, "O": {"coordination": 3.1, "bond_A": 2.119, "bader_charge_e": -1.36}}, "mean_anion_shifts_from_fluorite_A": {"tetragonal_along_a": 0.333, "polar_along_c": 0.611, "antipolar_along_c": 0.602}, "mean_stress_in_the_plane_GPa": 6.0}, "gap_eV": {"r²SCAN+rVV10": 3.94, "HSE06": 5.02}}}}, "easiest_uniform_route": {"r²SCAN+rVV10": "with the layers changing roles", "r²SCAN": "with the layers changing roles", "LDA": "with the layers changing roles", "HSE06": "with the layers changing roles"}, "lowest_free_path_found": {"search": "PET-MAD relaxed 8 paths, towards 2 reversed states. The one that was kept, by its r²SCAN+rVV10 top, began as the route with the layers changing roles, taken as a moving front. It has 1 high summit in PET-MAD, of which r²SCAN+rVV10 refined 1.", "barrier_meV_per_formula_unit": {"r²SCAN+rVV10": 36.4}, "r²SCAN+rVV10": {"barrier_eV_per_cell": 1.16, "barrier_over_the_lowest_uniform_one": 0.72, "rows_of_oxygen_at_the_top": {"under a fifth of the way": 1, "on their way": 5, "over four fifths of the way": 10}}, "top": {"r²SCAN+rVV10": {"a_b_c_A": [5.263, 5.109, 5.106], "angles_deg": [91.2, 92.1, 91.3], "volume_per_cation_site_A3": 34.28, "by_element": {"Sr": {"coordination": 6.9, "bond_A": 2.475, "bader_charge_e": 1.6}, "Hf": {"coordination": 6.2, "bond_A": 2.118, "bader_charge_e": 2.72}, "O": {"coordination": 3.2, "bond_A": 2.124, "bader_charge_e": -1.37}}, "mean_anion_shifts_from_fluorite_A": {"tetragonal_along_a": 0.314, "polar_along_c": -0.086, "antipolar_along_c": 0.22}, "mean_stress_in_the_plane_GPa": 2.1}, "gap_eV": {"r²SCAN+rVV10": 4.49, "HSE06": 5.65}}}, "changes": {"from": "HfO2 with Sr on 6.25% of the cation sites and compensating vacancies on 3.12% of the O sites, as a (111) film at 0% biaxial strain", "the barrier to uniform reversal with the layers changing roles, in meV per formula unit": {"r²SCAN+rVV10": -21.0, "r²SCAN": -21.2, "HSE06": -17.8, "methods_agree_on_the_sign": "yes"}, "the barrier to uniform reversal across the cation planes, in meV per formula unit": {"r²SCAN+rVV10": 8.6, "r²SCAN": 10.5, "PBEsol": 9.1, "LDA": 8.5, "HSE06": 10.3, "methods_agree_on_the_sign": "yes"}, "the barrier on the lowest free path found, in meV per formula unit": {"note": "The two paths lead to different reversed states, by different routes, which the methods can rank differently."}, "the polarisation that reverses across the cation planes, in μC/cm²": {"r²SCAN+rVV10": 8.4, "r²SCAN": 9.1, "PBEsol": 8.8, "LDA": 8.7, "methods_agree_on_the_sign": "yes"}}, "r²SCAN+rVV10_structure_at_the_top_with_the_layers_changing_roles": {"cell_A": [[10.516, -0.048, -0.164], [-0.21, 10.195, -0.164], [-0.21, -0.048, 10.227]], "fractional_positions": {"Sr": "0.9900 0.9836 0.0067; 0.2537 0.4884 0.2560", "Hf": "0.0161 0.0048 0.5162; 0.9746 0.2521 0.2696; 0.9873 0.2653 0.7768; 0.0084 0.5084 0.0204; 0.0237 0.4883 0.5144; 0.9908 0.7585 0.2810; 0.0152 0.7294 0.7411; 0.2281 0.0004 0.2670; 0.2412 0.9852 0.7564; 0.2371 0.2181 0.9879; 0.2669 0.2586 0.5198; 0.2384 0.4886 0.7856; 0.2643 0.7661 0.0243; 0.2573 0.7477 0.5074; 0.4917 0.0250 0.0263; 0.5112 0.0019 0.5255; 0.4917 0.2497 0.2804; 0.4912 0.2673 0.7793; 0.5010 0.5278 0.0108; 0.5125 0.5028 0.5252; 0.5002 0.7637 0.2838; 0.4928 0.7540 0.7631; 0.7330 0.0096 0.2551; 0.7525 0.0020 0.7532; 0.7523 0.2414 0.0063; 0.7601 0.2566 0.5191; 0.7289 0.4990 0.2745; 0.7469 0.5024 0.7768; 0.7588 0.7428 0.0275; 0.7631 0.7477 0.5131", "O": "0.1498 0.1191 0.1239; 0.0718 0.1021 0.3567; 0.1815 0.1018 0.6045; 0.1116 0.1189 0.8527; 0.0650 0.3739 0.1512; 0.1341 0.3536 0.4111; 0.1083 0.3687 0.6570; 0.1342 0.3633 0.9084; 0.1695 0.6058 0.0785; 0.0965 0.6242 0.3885; 0.1662 0.6208 0.6342; 0.0787 0.5824 0.8476; 0.1171 0.8445 0.1515; 0.1483 0.8742 0.3963; 0.1071 0.8688 0.6342; 0.1508 0.8490 0.8758; 0.3959 0.1808 0.1112; 0.3310 0.1499 0.3612; 0.4267 0.1496 0.6202; 0.3551 0.1202 0.8678; 0.4019 0.3770 0.4098; 0.3559 0.3855 0.6585; 0.3801 0.3784 0.9121; 0.4131 0.6665 0.1237; 0.3600 0.6542 0.3798; 0.4142 0.6375 0.6237; 0.3528 0.6321 0.8779; 0.3474 0.9247 0.1297; 0.3981 0.8979 0.3877; 0.3594 0.8807 0.6402; 0.4175 0.8785 0.8957; 0.6321 0.1443 0.1394; 0.5850 0.1093 0.3777; 0.6683 0.1170 0.6189; 0.6016 0.1324 0.8838; 0.5210 0.4138 0.1689; 0.6441 0.3676 0.3977; 0.6052 0.3758 0.6539; 0.6337 0.3918 0.9052; 0.6541 0.6191 0.1309; 0.5984 0.6222 0.3879; 0.6674 0.6180 0.6328; 0.6077 0.6449 0.8834; 0.5922 0.8896 0.1408; 0.6527 0.8723 0.3948; 0.6067 0.8768 0.6553; 0.7305 0.8980 0.9121; 0.8727 0.1342 0.1295; 0.8304 0.1402 0.3765; 0.9211 0.1408 0.6199; 0.8534 0.1396 0.8647; 0.8037 0.3731 0.1513; 0.8902 0.3861 0.3993; 0.8533 0.3792 0.6577; 0.8819 0.3846 0.9035; 0.9114 0.6348 0.1311; 0.8386 0.6395 0.3693; 0.9116 0.6248 0.6103; 0.8570 0.6560 0.8777; 0.8460 0.8698 0.1639; 0.9006 0.8742 0.4144; 0.8649 0.8699 0.6692"}}, "notes_on_the_results": {"doubts": ["The cell that is listed as the polar phase is strongly distorted, and lies 26% of the way to the tetragonal phase. The other energies count from it.", "The structure found as the free path's top lies no higher than an end of its path in HSE06 (32.1 meV per formula unit), so it's no top there, and isn't given as a barrier.", "r²SCAN+rVV10 found no saddle near the free path's top, which was only relaxed across PET-MAD's path, and wasn't relaxed in other functionals.", "The free path's top lies at 1.21 eV a cell in PET-MAD and 1.16 in r²SCAN+rVV10, where an atom has moved 1.03 Å from the path. So the search is a poor guide here, and it wasn't tested that this saddle still joins the two states."]}, "run_times": ["tighter r²SCAN+rVV10 relaxations of the phases in our DFT code, 6 runs (94 atoms): 71 to 114 s each on 8 vCPUs (AMD EPYC 9755, Intel Xeon).", "one route's r²SCAN+rVV10 relaxations and elastic bands in our DFT code, with starts and steps from PET-MAD, 3 runs (94 atoms): 1,010 to 1,303 s each on 8 vCPUs (AMD EPYC 9755, Intel Xeon 6975P-C).", "a search for paths with PET-MAD, and its r²SCAN+rVV10 saddles in our DFT code, 4 runs (94 atoms): 563 to 1,832 s each on 16 vCPUs (AMD EPYC, AMD EPYC 9755).", "r²SCAN+rVV10 single points in our DFT code, with a search for lower electronic states and Bader charges (94 atoms): 2,389 s on 8 vCPUs (AMD EPYC 9755).", "the phases, bands and saddle relaxed again in r²SCAN, in our DFT code, with steps from PET-MAD (94 atoms): 1,720 s on 8 vCPUs (AMD EPYC 9755).", "tighter r²SCAN relaxations of the phases in our DFT code (94 atoms): 357 s on 8 vCPUs (AMD EPYC 9755).", "r²SCAN single points in our DFT code, with a search for lower electronic states (94 atoms): 1,517 s on 8 vCPUs (AMD EPYC 9755).", "the phases, bands and saddle relaxed again in PBEsol, in our DFT code, with steps from PET-MAD (94 atoms): 1,201 s on 8 vCPUs (AMD EPYC 9755).", "tighter PBEsol relaxations of the phases in our DFT code (94 atoms): 302 s on 8 vCPUs (AMD EPYC 9755).", "PBEsol single points in our DFT code, with a search for lower electronic states (94 atoms): 189 s on 8 vCPUs (AMD EPYC 9755).", "the phases, bands and saddle relaxed again in LDA, in our DFT code, with steps from PET-MAD (94 atoms): 1,779 s on 8 vCPUs (AMD EPYC 9755).", "tighter LDA relaxations of the phases in our DFT code (94 atoms): 274 s on 8 vCPUs (AMD EPYC 9755).", "LDA single points in our DFT code, with a search for lower electronic states (94 atoms): 182 s on 8 vCPUs (AMD EPYC 9755).", "HSE06 single points in our DFT code, with a search for lower electronic states, 2 runs (94 atoms): 15 to 97 s each on one H100.", "r²SCAN+rVV10 single points in our DFT code, with a search for lower electronic states and Berry phases (94 atoms): 2,341 s on 8 vCPUs (AMD EPYC 9755).", "r²SCAN single points in our DFT code, with a search for lower electronic states and Berry phases (94 atoms): 1,721 s on 8 vCPUs (AMD EPYC 9755).", "PBEsol single points in our DFT code, with a search for lower electronic states and Berry phases (94 atoms): 515 s on 8 vCPUs (AMD EPYC 9755).", "LDA single points in our DFT code, with a search for lower electronic states and Berry phases (94 atoms): 468 s on 8 vCPUs (AMD EPYC 9755)."]}